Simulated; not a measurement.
{"formula": "K3SmAs2S8", "space_group": "C2/c", "property": "surface energy and band edges", "of": {"face": "(1 1 0)", "termination": "half a plane of K, with As at 0.84 Å beneath it as cut"}, "method": {"name": "r²SCAN+rVV10 on a slab, with HSE06 for the band edges that are marked so", "program": "our DFT code", "known_error": "In our tests on ten faces, ionisation energies were on average 0.4 eV off in HSE06 and 0.8 in r²SCAN, and up to 1.1 and 1.7 too low (MgO), and seven faces' affinities 0.3 and 0.4 eV off on average, and up to 0.9 and 1.2; the surface energy is untested."}, "notes": ["The band edges are the crystal's own, and leave out the face's states in the gap.", "The cut leaves half of one plane on each side, and a face that ends in a whole plane can have very different values.", "The cut breaks 11.0 K–S (3.19 to 3.43 Å), 2.2 As–S (2.18 Å) and 2.2 Sm–S (3.10 Å) bonds per nm², for the two new faces together.", "The band edges leave out the 4f levels of Sm, which may really lie in the gap and set the ionisation energy or the affinity.", "The slab is bare and stoichiometric. A learned potential (PET-OMat) chose its cut and starting positions, from which r²SCAN+rVV10 relaxed it, with its middle held. A reconstruction may have been missed.", "The remaining notes are on the crystal's structure and ground state.", "Sm is calculated as trivalent, with its 4f electrons held in the core, so their moment and levels are left out. Its PAW file is pslibrary's, regenerated with an added f projector that was set by agreement with VASP.", "Sm's empty 4f level may really lie below the conduction band, and narrow the gap.", "The gap in r²SCAN+rVV10 is typically 20 to 30% too narrow, by our tests."], "caution": "Some of these results are doubtful; see the notes after them.", "structure": {"cell": {"a": 10.365, "b": 18.595, "c": 8.753, "beta": 116.46}, "sites": [["K", "4a", 0, 0, 0], ["K", "4e", 0, 0.2362, 0.25], ["K", "4e", 0, 0.4957, 0.25], ["Sm", "4e", 0, 0.7435, 0.25], ["As", "8f", 0.219, 0.3785, 0.1047], ["S", "8f", 0.0118, 0.3576, 0.5161], ["S", "8f", 0.1833, 0.1755, 0.6488], ["S", "8f", 0.2005, 0.1714, 0.0618], ["S", "8f", 0.2456, 0.0085, 0.872]], "relaxed_in": "r²SCAN+rVV10", "starting_structure": "a measured one from the Crystallography Open Database", "slab": {"atoms": 84, "thickness_A": 24.9, "surface_cell": {"a": 8.75, "b": 10.64, "gamma": 77.5}}}, "values": {"surface_energy_J_per_m2": 0.45, "ionisation_energy_eV": 5.79, "electron_affinity_eV": 3.79, "ionisation_energy_hse06_eV": 6.22, "electron_affinity_hse06_eV": 3.46, "gap_at_face_eV": 1.47, "filled_surface_states_above_valence_top_eV": 0.53, "tensile_surface_stress_averaged_over_directions_N_per_m": 0.2, "outer_atoms_move_out_from_slab_middle_A": {"K": -0.5}}, "ground_state": {"method": "r²SCAN+rVV10", "program": "our DFT code", "energy_above_hull_meV_per_atom": 0, "magnetic_order_without_4f_moments": "none"}, "notes_on_the_results": {"notes": ["Relaxing forms new S–S bonds of 2.09 Å.", "It moves S atoms by up to 2.2 Å, so the values are of a face that has rearranged, and may no longer end as it was cut."]}, "run_times": {"this_property": ["The learned potential PET-OMat, first guess at the structure, which DFT may not use (28 atoms): 10 s on 4 vCPUs (AMD EPYC).", "The learned potential PET-OMat, screening and relaxations of candidate slabs, 4 runs: from 3.7 min (at most 128 atoms, 1 face) to 15 min (at most 128 atoms, 14 faces) on 16 vCPUs (AMD EPYC), summing to 29 min.", "Our DFT code, r²SCAN+rVV10 relaxation in a fixed cell, 8 runs (cell with vacuum): from 42 s (84 atoms, 4 k-points, 6 steps) to 2.9 min (168 atoms, 2 k-points, 6 steps) on 16 vCPUs (AMD EPYC), summing to 12 min.", "Our DFT code, r²SCAN+rVV10 single point, 15 runs: from 12 s (28 atoms, 18 k-points) to 3.0 min (168 atoms, 4 k-points, cell with vacuum) on 16 vCPUs, summing to 15 min.", "Our DFT code, r²SCAN+rVV10 single point with band energies, 5 runs: from 12 s (28 atoms, 20 k-points, bands at 1 k-point) to 5.5 min (168 atoms, 4 k-points, bands at 10 k-points, cell with vacuum) on 16 vCPUs (AMD EPYC), summing to 14 min.", "Our DFT code, r²SCAN+rVV10 single point with band energies (28 atoms, 12 k-points, bands at 1 k-point): 21 s on 4 vCPUs (AMD EPYC).", "Our DFT code, HSE06 single point, 4 runs: from 1.7 min (28 atoms, 12 k-points) to 4.7 h (112 atoms, 2 k-points, cell with vacuum) on 32 vCPUs, summing to 8.2 h.", "Our DFT code, HSE06 single point (56 atoms, 4 k-points, cell with vacuum): 82 min on 16 vCPUs (AMD EPYC).", "Together these used 304 vCPU-hours.", "These runs were for 4 cuts of its faces together."]}}